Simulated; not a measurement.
{"subject": "Segregation of Ni in place of Sc to the Σ5 (310)[001] symmetric tilt boundary of Al3Sc (L12)", "series": ["Guests in place of Sc at the Σ5 (310)[001] symmetric tilt boundary of Al3Sc (L12), in which the guest changes", "Ni in place of Sc at the grain boundaries of Al3Sc (L12), in which the boundary changes"], "method": "Plane-wave PAW r²SCAN, at a cutoff of 480 eV, with no spin–orbit coupling, zero-point energy or entropy. The periodic cell has 176 sites and one guest for every 1.06 nm² of the boundary, 8.2 Å from its images. Its size is fixed, and its second boundary, whose atoms are held, is 14.6 Å away. The learned potential PET-MAD proposed forms at the boundary from 42 starts. r²SCAN relaxed 6 of those forms, mostly the likeliest to be lowest. The perfect crystal, in a cell of 108 sites, was searched likewise. Throughout, the perfect crystal included, the guest replaces one Sc atom. It may prefer another sort of site, which isn't compared here. A guest beside a vacancy wasn't tried, and a large one may lie lower there. Relaxations ran to 0.015 eV/Å, looser than the program's default, on 4 k-points with a Gaussian smearing of 0.25 eV. Each energy is a single point on 19 k-points, at a smearing of 0.15 eV, with a search for lower electronic states, extrapolated to no smearing. In those the program solves a few k-points and interpolates to the rest, which isn't its default, and the search's trials take a coarser mesh. The other cells' meshes are about as dense. The other methods are such single points on r²SCAN's lowest structures, scaled to their own volume of Al3Sc: PBEsol (360 eV, lengths × 0.9961) and RPBE (360 eV, lengths × 1.0128). Neighbours are an element's atoms up to 1.25 times as far as its nearest. A Bader charge is left out where the program warned that the basins are ill-defined. A segregation energy is a form's energy less that of the guest's lowest form in the perfect crystal, so a negative one means that the boundary binds it. Whether the guest would dissolve or precipitate isn't tested.", "known_errors": "In our tests on 6 cases in conducting compounds, twice the area moved the lowest segregation energy by 0.03 eV on average (3% of the mean size, and at most 0.05 eV), and the change in the work of separation by 0.02 eV on average (2% of the mean size, and at most 0.03 eV). Harder searches on other potentials found a form over 0.05 eV lower, in the bulk or at the boundary, in 1 of 20 random cases, and on the faces in 1 of 20. The wider cells were of NiAl, RuAl and TiN, the searches were in those, ZrN and TaN, and neither had a silicide or an antisite.", "lab_check": "Too few measurements could be compared to pass or fail our segregation energies in conducting compounds. Against the only one, a loosely measured free energy in NiAl, r²SCAN bound the guest too strongly, by 438% of the measured size.", "clean_boundary": {"method": "r²SCAN", "crystal": "L12", "sigma": 5, "disorientation_deg": 36.87, "energy_J_m2": 0.948, "excess_volume_A": 0.36, "work_of_separation_J_m2": 2.34, "roomiest_hole_radius_A": 2.33, "roomiest_hole_radius_in_the_bulk_A": 2.04, "repeat_in_coincidence_cells": 1, "found_by": "A search of 14,203 trials on interatomic potentials, ranked by the learned PET-MAD, varied the grains' slide, the boundary's number of atoms and its repeat, at the crystal's composition. r²SCAN relaxed the lowest candidates, and this is the lowest of those that ended soundly, or the simplest that ties with it."}, "in_the_perfect_crystal": [{"form": "in place of Sc", "r²SCAN": {"site_without_the_guest": {"neighbours": "12 Al at a mean 2.89 Å", "Voronoi_volume_A3": 17.1}, "guest_off_that_site_A": 0.8, "guest_to_neighbours_A": {"Al": [2.4, 2.4, 2.4, 2.4, 2.85, 2.86, 2.86, 2.86], "Sc": [3.31]}, "guest_Voronoi_volume_A3": 15.4, "largest_move_of_the_host_A": 0.15, "guest_Bader_charge_e": -2.17}}], "at_the_boundary": [{"form": "off its site, 0.6 Å from the plane, with one Sc site left empty 3.4 Å away", "such_places_per_nm2": 1.89, "r²SCAN": {"site_without_the_guest": {"neighbours": "11 Al at a mean 2.87 Å and 6 Sc at a mean 3.97 Å", "Voronoi_volume_A3": 17.4}, "guest_off_that_site_A": 3.41, "guest_to_neighbours_A": {"Al": [2.3, 2.37, 2.46, 2.46, 2.51, 2.51, 2.56, 2.56], "Sc": [2.63]}, "guest_Voronoi_volume_A3": 12.2, "largest_move_of_the_host_A": 0.32, "guest_Bader_charge_e": -4.06, "segregation_energy_eV": -1.22}}, {"form": "off its site, 0.8 Å from the plane, with one Sc site left empty 1.7 Å away", "such_places_per_nm2": 1.89, "r²SCAN": {"site_without_the_guest": {"neighbours": "11 Al at a mean 2.95 Å and 6 Sc at a mean 4.00 Å", "Voronoi_volume_A3": 19.0}, "guest_off_that_site_A": 1.73, "guest_to_neighbours_A": {"Al": [2.4, 2.45, 2.45, 2.49, 2.49, 2.56, 2.56], "Sc": [2.8]}, "guest_Voronoi_volume_A3": 15.2, "largest_move_of_the_host_A": 0.29, "segregation_energy_eV": -0.99}}, {"form": "off its site, 0.5 Å from the plane, with one Sc site left empty 2.4 Å away", "such_places_per_nm2": 1.89, "r²SCAN": {"site_without_the_guest": {"neighbours": "12 Al at a mean 3.08 Å and 4 Sc at a mean 3.75 Å", "Voronoi_volume_A3": 20.9}, "guest_off_that_site_A": 2.39, "guest_to_neighbours_A": {"Al": [2.3, 2.38, 2.47, 2.47, 2.47, 2.47, 2.59, 2.59]}, "guest_Voronoi_volume_A3": 14.7, "largest_move_of_the_host_A": 0.22, "guest_Bader_charge_e": -3.55, "segregation_energy_eV": -0.93}}, {"form": "in place of Sc, 1.9 Å from the plane", "such_places_per_nm2": 1.89, "r²SCAN": {"site_without_the_guest": {"neighbours": "10 Al at a mean 2.88 Å and 6 Sc at a mean 3.87 Å", "Voronoi_volume_A3": 18.3}, "guest_off_that_site_A": 0.5, "guest_to_neighbours_A": {"Al": [2.41, 2.53, 2.54, 2.62, 2.63, 2.64, 2.95]}, "guest_Voronoi_volume_A3": 16.1, "largest_move_of_the_host_A": 0.2, "segregation_energy_eV": -0.44}}, {"form": "in place of Sc, 2.0 Å from the plane (the roomiest site)", "such_places_per_nm2": 1.89, "r²SCAN": {"site_without_the_guest": {"neighbours": "12 Al at a mean 3.08 Å and 5 Sc at a mean 3.83 Å", "Voronoi_volume_A3": 20.9}, "guest_off_that_site_A": 1.27, "guest_to_neighbours_A": {"Al": [2.37, 2.38, 2.41, 2.41, 2.64, 2.64, 2.65, 2.65], "Sc": [3.15]}, "guest_Voronoi_volume_A3": 15.3, "largest_move_of_the_host_A": 0.43, "segregation_energy_eV": -0.1}}, {"form": "in place of Sc, 3.0 Å from the plane (the tightest site)", "such_places_per_nm2": 1.89, "r²SCAN": {"site_without_the_guest": {"neighbours": "12 Al at a mean 2.91 Å", "Voronoi_volume_A3": 17.4}, "guest_off_that_site_A": 0.79, "guest_to_neighbours_A": {"Al": [2.37, 2.42, 2.44, 2.44, 2.79, 2.79]}, "guest_Voronoi_volume_A3": 15.7, "largest_move_of_the_host_A": 0.15, "segregation_energy_eV": -0.01}}], "lowest_form": {"segregation_energy_eV": {"r²SCAN": -1.22, "PBEsol": -1.09, "RPBE": -0.94}, "agreement": "The methods agree on the sign. In r²SCAN, PBEsol and RPBE the boundary binds the guest. They span 0.28 eV, or 23% of the largest."}, "cohesion": {"method": "The cell is parted at the weakest cut that was found for the clean boundary (others may be as weak) by 13 Å of vacuum, with a dipole correction, and relaxed. The change in the work of separation is the guest's energy on the faces less that in its lowest form at the boundary (Rice and Wang's measure), so a positive one strengthens it and a negative one embrittles it. This is ideal brittle parting, with no plasticity, and it matters only as far as the guest gathers there. r²SCAN relaxed 4 of the potential's forms on the faces.", "lab_check": "Too few measurements could be compared to pass or fail our changes to cohesion in conducting compounds. r²SCAN had the right sign for 0 of 2 guests that mechanical tests find to strengthen NiAl's boundaries, or for 2 of 2 with the guest left where the cut finds it. No other compound was checked.", "with_the_guest_in_its_lowest_form_on_or_just_under_either_face": {"form": "in place of Sc, 0.9 Å beneath the outermost plane of a face that ends in Al and Sc, though open to the vacuum", "r²SCAN": {"site_without_the_guest": {"neighbours": "8 Al at a mean 2.99 Å"}, "guest_off_that_site_A": 0.79, "guest_to_neighbours_A": {"Al": [2.48, 2.52, 2.54, 2.55, 2.68, 2.68, 2.69, 2.69]}, "largest_move_of_the_host_A": 0.31, "guest_Bader_charge_e": -1.99, "change_in_work_function_eV": 0.18, "segregation_energy_eV": -1.33}, "change_in_work_of_separation_eV_per_guest": {"r²SCAN": -0.1, "PBEsol": -0.29, "RPBE": -0.24}, "at_this_coverage": {"r²SCAN": {"J_m2": -0.02, "percent_of_the_clean_work": -0.6}}, "agreement": "The methods agree on the sign. In r²SCAN, PBEsol and RPBE it lowers the work of separation of the boundary. They span 0.19 eV, or 66% of the largest."}, "with_the_guest_left_where_that_cut_finds_it": {"form": "0.2 Å beneath the outermost plane of a face that ends in Al, with one Sc site left empty 3.5 Å away", "r²SCAN": {"site_without_the_guest": {"neighbours": "11 Al at a mean 2.88 Å", "Voronoi_volume_A3": 18.4}, "guest_off_that_site_A": 3.49, "guest_to_neighbours_A": {"Al": [2.2, 2.39, 2.39, 2.4, 2.4]}, "largest_move_of_the_host_A": 0.44, "guest_Bader_charge_e": -2.87, "change_in_work_function_eV": 0.1, "segregation_energy_eV": -0.38}, "change_in_work_of_separation_eV_per_guest": {"r²SCAN": 0.84, "PBEsol": 0.85, "RPBE": 0.64}, "at_this_coverage": {"r²SCAN": {"J_m2": 0.13, "percent_of_the_clean_work": 5.4}}, "agreement": "The methods agree on the sign. In r²SCAN, PBEsol and RPBE it raises the work of this parting, which isn't the easiest. They span 0.21 eV, or 25% of the largest."}}, "structure": {"about": "The lowest form at the boundary, relaxed in r²SCAN, in Å, from the guest outwards. The boundary is normal to z.", "cell": [[8.173, 0.0, 0.0], [4.087, 12.923, 0.0], [0.0, 0.0, 29.149]], "atoms": "Ni 0.00 0.00 0.00; Al 0.00 1.16 -1.98; Al 0.00 1.33 1.97; Al 1.92 -0.80 -1.33; Al -1.92 -0.80 -1.33; Al -1.97 -0.72 1.37; Al 1.97 -0.72 1.37; Al -1.96 1.65 0.02; Al 1.96 1.65 0.02; Sc 0.00 -2.63 0.14; Al 0.00 -1.43 3.10; Sc 0.00 3.75 -0.18; Al 2.03 0.48 -3.74; Al -2.03 0.48 -3.74; Al -2.05 0.59 3.79; Al 2.05 0.59 3.79; Al -2.05 3.02 -2.38; Al 2.05 3.01 -2.38; Al -2.05 -3.21 2.41; Al 2.06 -3.21 2.41; Al 4.09 1.02 -1.65; Al 2.02 -3.38 -2.26; Al -2.02 -3.38 -2.26; Sc -2.08 3.20 2.52; Sc 2.08 3.20 2.53; Al 4.09 1.16 1.73; Sc -4.09 -2.47 0.10; Sc 0.00 2.44 -4.40; Al -2.06 -4.65 0.18; Al 2.07 -4.64 0.18; Al 0.00 2.57 4.44; Al -4.09 -1.41 3.05; Sc -4.09 -1.45 -3.08; Al 0.00 -5.19 1.76; Sc 4.09 3.66 -0.24; Al 0.00 -0.19 -5.57; Al -1.98 -2.10 -4.87; Al 1.98 -2.10 -4.87; Sc 0.00 -5.44 -1.60; Al 0.00 -0.05 5.72; Al 0.00 -3.97 -4.17; Al 0.00 4.94 -3.00; Sc -2.04 -2.01 5.11; Sc 2.04 -2.01 5.11; Al 0.00 -3.92 4.42; Al 0.00 5.12 3.01; Al -2.04 5.52 -1.32; Al 2.04 5.52 -1.32; Al -2.04 5.75 1.22; Al 2.04 5.75 1.22; Sc 4.09 2.42 -4.35; Al 4.09 2.52 4.42; Al -4.08 -5.16 1.78; Al -2.04 1.79 -6.28; Al 2.04 1.78 -6.28; Al -2.05 4.37 -4.95; Al 2.05 4.37 -4.95; Sc -2.04 1.89 6.35; Sc 2.05 1.89 6.35; Al -4.09 -0.17 -5.62; Sc -4.09 -5.44 -1.63; Al -4.09 -0.06 5.71; Al -2.04 4.49 5.07; Al 2.05 4.49 5.07; Al 4.09 4.94 -2.99; Al -4.09 -4.03 -4.23; Al -4.08 -3.91 4.43; Al 4.09 5.14 3.02; Al -2.03 -5.94 -3.63; Al 2.03 -5.94 -3.63; Sc -2.04 -5.84 3.79; Sc 2.05 -5.84 3.79; Sc 0.00 -2.75 -6.88; Al 0.00 -2.64 7.04; Al -2.03 -0.81 -7.54; Al 2.04 -0.81 -7.55; Al 0.00 3.74 -6.91; Al -2.04 -0.69 7.68; Al 2.05 -0.69 7.68; Al 0.00 3.84 7.02; Al -2.04 -4.67 -6.23; Al 2.04 -4.67 -6.23; Al -2.04 -4.57 6.39; Al 2.05 -4.57 6.39; Sc 0.00 1.14 -8.22; Al 0.00 1.24 8.30; Sc 0.00 6.32 -5.57; Sc -4.09 -2.75 -6.88; Al -4.08 -2.64 7.04; Al 0.00 6.42 5.73; Al 4.09 3.73 -6.90; Al 4.09 3.84 7.01; Sc 4.09 1.13 -8.19; Al 4.09 1.24 8.30; Sc 4.09 6.30 -5.57; Al 4.09 6.43 5.72; Al -2.04 3.09 -8.85; Al 2.05 3.09 -8.85; Al 0.00 -1.45 -9.50; Al -2.04 5.68 -7.53; Al 2.05 5.68 -7.53; Al -2.04 -3.38 -8.84; Al 2.05 -3.38 -8.84; Al -2.04 3.19 8.94; Al 2.05 3.19 8.94; Al 0.00 -1.33 9.64; Al 0.00 -5.31 -8.17; Sc -2.04 -3.27 9.00; Sc 2.05 -3.27 9.00; Al 0.00 -5.20 8.32; Sc -2.04 5.78 7.68; Sc 2.05 5.78 7.69; Al -2.04 0.50 -10.14; Al 2.05 0.50 -10.14; Al -4.08 -1.46 -9.50; Sc -2.04 0.62 10.25; Sc 2.05 0.62 10.25; Al -4.08 -1.33 9.64; Al -4.09 -5.31 -8.17; Al -4.08 -5.21 8.32; Sc 0.00 5.04 -9.47; Al 0.00 5.15 9.62; Al 0.00 2.44 -10.74; Al 0.00 2.54 10.88; Sc 4.09 5.05 -9.47; Sc 0.00 -4.04 -10.77; Al 0.00 -3.95 10.94; Al 4.09 5.14 9.62; Al 4.09 2.44 -10.74; Al 4.09 2.54 10.88; Al -2.04 -2.09 -11.56; Al -2.04 -1.92 11.59; Al 2.05 -1.92 11.59; Al 2.05 -2.09 -11.56; Al -2.04 -5.97 -10.14; Al 2.05 -5.97 -10.14; Al -2.04 -5.84 10.32; Al 2.05 -5.84 10.32; Sc 0.00 -0.14 -12.05; Sc -4.08 -4.04 -10.78; Al 0.00 0.00 12.23; Al -4.08 -3.95 10.94; Al -2.04 4.44 -11.50; Al 2.05 4.44 -11.50; Sc -2.04 4.48 11.49; Sc 2.05 4.48 11.49; Sc -4.08 -0.14 -12.05; Al -4.08 0.00 12.23; Al -2.04 1.80 -12.76; Al 2.05 1.80 -12.76; Al -2.04 1.96 12.90; Al 2.05 1.96 12.90; Al 0.00 -2.52 13.27; Al 0.00 -2.72 -13.35; Al 0.00 6.23 -12.14; Al 0.00 3.70 -13.13; Al -2.04 -4.73 -12.79; Al 2.05 -4.73 -12.79; Sc -2.04 -4.51 12.94; Sc 2.05 -4.51 12.94; Al 0.00 3.78 13.37; Al 0.00 6.38 12.34; Al -4.08 -2.52 13.27; Al -4.08 -2.72 -13.35; Al 4.09 6.23 -12.14; Al 4.09 3.70 -13.13; Al 4.09 3.78 13.37; Al 4.09 6.38 12.34; Sc -2.04 -0.71 14.38; Sc 2.05 -0.71 14.38; Al 0.00 1.33 -14.54; Al 4.09 1.33 -14.54; Al 0.00 -5.28 -14.38; Sc -2.04 5.50 -14.42; Sc 2.05 5.50 -14.42; Al -4.08 -5.28 -14.38"}, "run_times": ["relaxations with the learned potential PET-MAD, which propose the guest's sites, 3 runs (108 to 176 atoms): 83 to 259 s each on 16 vCPUs (AMD EPYC, Intel Xeon).", "r²SCAN relaxation, 7 runs (108 to 176 atoms): 88 to 1,005 s each on 8 vCPUs (AMD EPYC, AMD EPYC 9755, Intel Xeon).", "r²SCAN single point, with a search for lower electronic states, in the DFT code (108 atoms): 342 s on 8 vCPUs (AMD EPYC).", "r²SCAN single point, with a search for lower electronic states, in the DFT code (108 atoms): 24 s on one H200.", "PBEsol stresses of the perfect crystal, for its lattice, in the DFT code (4 atoms): 5 s on 16 vCPUs (AMD EPYC).", "PBEsol single point, with a search for lower electronic states, in the DFT code, 2 runs (108 atoms): 109 to 120 s each on 8 vCPUs (AMD EPYC).", "RPBE stresses of the perfect crystal, for its lattice, in the DFT code (4 atoms): 5 s on 16 vCPUs (AMD EPYC).", "RPBE single point, with a search for lower electronic states, in the DFT code, 2 runs (108 atoms): 111 to 112 s each on 8 vCPUs (AMD EPYC).", "r²SCAN relaxation, in which at least one calculation stopped for want of memory, 6 runs: 220 to 623 s each on 8 vCPUs (AMD EPYC, Intel Xeon).", "r²SCAN relaxation, 10 runs (176 atoms): 242 to 700 s each on 16 vCPUs (AMD EPYC, AMD EPYC 9755, Intel Xeon, Intel Xeon 6975P-C, Intel Xeon Platinum 8488C).", "r²SCAN single point, with a search for lower electronic states, in the DFT code (176 atoms): 879 s on 16 vCPUs (AMD EPYC).", "r²SCAN single point, with a search for lower electronic states, in the DFT code, 8 runs (176 atoms): 34 to 63 s each on one H100.", "PBEsol single point, with a search for lower electronic states, in the DFT code, 4 runs (176 atoms): 24 to 37 s each on one H100.", "PBEsol single point, with a search for lower electronic states, in the DFT code (176 atoms): 283 s on 16 vCPUs (Intel Xeon).", "RPBE single point, with a search for lower electronic states, in the DFT code, 4 runs (176 atoms): 31 to 38 s each on one H100.", "RPBE single point, with a search for lower electronic states, in the DFT code (176 atoms): 317 s on 16 vCPUs (Intel Xeon).", "r²SCAN single point, with a search for lower electronic states, in the DFT code, in which at least one calculation stopped for want of memory: 53 s on 16 vCPUs (AMD EPYC).", "r²SCAN single point, with a search for lower electronic states, in the DFT code (176 atoms): 713 s on 32 vCPUs (AMD EPYC)."]}